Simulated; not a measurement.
{"formula": "HoIr2Si2", "space_group": "I4/mmm", "property": "Mössbauer parameters", "of": {"nucleus": "193Ir"}, "method": {"name": "r²SCAN", "program": "our DFT code", "known_error": "These runs use's own PAW data, which differ from the ground state's."}, "notes": ["Spin–orbit coupling is left out, which can move the gradients at and beside Ir. In our tests it moved some heavy elements' by next to nothing, and Bi's in Bi₂Se₃ by over half.", "The remaining notes are on the crystal's structure and ground state.", "Ho is calculated as trivalent, with its 4f electrons held in the core, so their moment and levels are left out. Its PAW file is pslibrary's, regenerated with an added f projector that was set by agreement with VASP.", "The ground state's values with spin–orbit coupling are our DFT code's without it, plus the changes that VASP finds in r²SCAN, since our DFT code can't add it with our PAW files that hold 4f electrons in the core."], "caution": "The crystal's structure or ground state is in some doubt; see the notes after the results.", "structure": {"cell": {"a": 4.053, "c": 9.884}, "sites": [["Ho", "2a", 0, 0, 0], ["Ir", "4d", 0, 0.5, 0.25], ["Si", "4e", 0, 0, 0.3785]], "relaxed_in": "r²SCAN", "starting_structure": "a calculated one from the Materials Project"}, "values": {"sites": {"Ir": {"isomer_shift_mm_per_s": -0.07, "quadrupole_splitting_mm_per_s": -0.39, "Vzz_1e21_V_per_m2": -2.54, "asymmetry": 0, "Vzz_axis": "along c"}}}, "ground_state": {"method": "r²SCAN", "program": "our DFT code", "energy_above_hull_meV_per_atom": 0, "magnetic_order_without_4f_moments": "none"}, "notes_on_the_results": {"notes": ["The parameters are for atoms at rest. Velocities are for the γ ray of 73 keV. The splitting has the sign of eQVzz, for the ground level's tabulated quadrupole moment Q of +751 mb (Stone, IAEA, INDC(NDS)-0833, 2021).", "At Ir, a coarser mesh of k-points changes the quadrupole splitting by 0.03 mm/s.", "By Löwdin's projections in our DFT code, Ir's d orbitals hold 8.09 electrons, and dxy + dx²−y² − (dxz + dyz)/2 − dz² is −0.14, with z along the axis of Vzz. These counts move charge from anions to cations, so they compare only between sites with like neighbours, and to about 0.03 electron. A positive imbalance makes Vzz more positive, but uneven p orbitals, which aren't counted, often outweigh it.", "The isomer shift is against Ir metal, from the density at the nucleus by a straight line that is fitted to the measured shifts of 7 sites. So few sites make the known error itself unsure, and five of them are complex ions, which we calculated in salts of our own choice. Any hyperfine field from the 4f moments of Ho is left out.", "The remaining notes are on the crystal's structure and ground state.", "Learned potentials relaxed some other structures of this formula and put them higher, and DFT didn't calculate them, so one may still be lower."]}, "run_times": {"this_property": ["Our DFT code, r²SCAN single point with electric field gradients (5 atoms, 4,800 k-points): 90 s on 4 vCPUs (Intel Xeon).", "Our DFT code, r²SCAN single point with electric field gradients on a coarser k-mesh as a check (5 atoms, 2,304 k-points): 10 s on 4 vCPUs (Intel Xeon).", "Our DFT code, r²SCAN single point (5 atoms, 1,125 k-points): 8 s on 4 vCPUs (AMD EPYC).", "Together these used 7.2 vCPU-minutes."]}}